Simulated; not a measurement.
{"formula": "Tl2AgU2S6", "space_group": "C2/m", "property": "magnetic ground state among collinear orders", "method": {"name": "r²SCAN+rVV10", "program": "dft", "known_error": "On compounds of Ce, Yb and the actinides in our tests, it told rightly whether a magnet has a net moment or is an antiferromagnet in 29 of 41, and gave moments to 30 of 43 that have no magnetic order. Its competing phases and elements may have used any of our builds. Put on one zero, their energies agreed within 0.13 meV per atom in nine of ten, but about one magnetic run in fifty ended in another state."}, "notes": ["The moments are spins alone, and a site's is that within a sphere whose radius is about 0.4 of its atom's shortest bond.", "A label such as S1 counts that element's sites, in the structure's order.", "The polarisation is averaged over about 0.1 eV.", "A partly filled 5f shell has several states in r²SCAN, and a calculation can end in one that is up to 0.1 eV per atom above the lowest, with another gap and another ranking of the magnetic orders.", "The moments on uranium are the spins alone, without the orbital moment, which opposes the spin and is usually as large or larger. The real moments on uranium, and their order, may be quite different, or they may vanish.", "r²SCAN+rVV10 can give a metal moments that are too large, or that the real one lacks, and can choose the wrong order."], "caution": "Some of these results are doubtful; see the notes after them.", "structure": {"cell": {"a": 6.754, "b": 11.989, "c": 7.702, "beta": 105.14}, "sites": [["Tl", "4g", 0, 0.1544, 0], ["Ag", "2c", 0, 0, 0.5], ["U", "4h", 0, 0.3345, 0.5], ["S", "4i", 0.2829, 0, 0.3103], ["S", "8j", 0.2399, 0.1837, 0.7044]], "relaxed_in": "r²SCAN+rVV10", "starting_structure": "a calculated one from the Alexandria database"}, "values": {"magnetic_order": "ferromagnetic", "kind_of_order_is_decided_in_this_method": false, "net_moment_μB_per_formula_unit": 3.0, "magnetisation_T": 0.12, "site_moments_μB": {"U": 1.56, "S1": -0.07, "S2": -0.08}, "spin_polarisation_at_fermi_level_percent": 100, "whole_band_gap_of_the_insulating_spin_eV": 1.93, "list_of_orders": null}, "ground_state": {"method": "r²SCAN+rVV10", "program": "dft", "energy_above_hull_meV_per_atom": 30}, "notes_on_the_results": {"notes": ["The magnetic order is undecided, since the lowest states are too close to rank with confidence. One of them has opposed spins and no net moment, and the values are for another.", "No state is clearly lower than this one, of those found from 14 collinear starts. With the two compared states relaxed and with the full k-points, the best other state lies 0.4 meV per U lower. That is so slight that parallel spins are shown by convention.", "The runs that ranked the magnetic orders may have filled the f orbitals differently, so the energies of the first, rougher runs aren't listed.", "It is a half-metal, with its gap in the minority spin. r²SCAN puts the filled 5f levels of uranium too high and the empty ones too low, which can close a gap, and then makes its magnetic order and spin polarisation unreliable.", "A further run with spin–orbit coupling isn't counted, since we couldn't show that it has the same state of the electrons.", "The ground state's bands, in r²SCAN+rVV10, touch or overlap only slightly, and that functional can close a real gap.", "The ground state leaves out spin–orbit coupling, which would change its few states at the Fermi level.", "The electrons can settle in several states here, whose bands differ. The runs for the bands were checked against the state that gives the energy, by their energy and their gap on its k-mesh.", "A further start on the same structure and k-points, with the DFT code's light search for a lower state, ended at the same energy. That search tries few states, and is no full test of this one's stability, so there may be a lower one, with other bands."]}}